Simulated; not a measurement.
{"formula": "Sr2Ir2Al", "space_group": "C2/c", "property": "Mössbauer parameters", "of": {"nucleus": "193Ir"}, "method": {"name": "r²SCAN", "program": "dft", "known_error": "These runs use's own PAW data, which differ from the ground state's."}, "notes": ["Spin–orbit coupling is left out, which can move the gradients at and beside Ir. In our tests it moved some heavy elements' by next to nothing, and Bi's in Bi₂Se₃ by over half."], "structure": {"cell": {"a": 10.106, "b": 6.116, "c": 7.603, "beta": 101.06}, "sites": [["Sr", "8f", 0.1468, 0.1329, 0.1402], ["Ir", "8f", 0.1371, 0.3543, 0.509], ["Al", "4e", 0, 0.5682, 0.25]], "relaxed_in": "r²SCAN", "starting_structure": "a calculated one from the Alexandria database"}, "values": {"sites": {"Ir": {"isomer_shift_mm_per_s": 1.48, "quadrupole_splitting_mm_per_s": -4.66, "Vzz_1e21_V_per_m2": -29.9, "asymmetry": 0.26, "Vzz_axis": "towards a neighbouring Ir"}}}, "ground_state": {"method": "r²SCAN", "program": "dft", "energy_above_hull_meV_per_atom": 39, "magnetic_order": "none"}, "notes_on_the_results": {"notes": ["The parameters are for atoms at rest. Velocities are for the γ ray of 73 keV. The splitting has the sign of eQVzz, for the ground level's tabulated quadrupole moment Q of +751 mb (Stone, IAEA, INDC(NDS)-0833, 2021).", "By Löwdin's projections in the DFT code, Ir's d orbitals hold 8.23 electrons, and dxy + dx²−y² − (dxz + dyz)/2 − dz² is +0.24, with z along the axis of Vzz. These counts move charge from anions to cations, so they compare only between sites with like neighbours, and to about 0.03 electron. A positive imbalance makes Vzz more positive, but uneven p orbitals, which aren't counted, often outweigh it.", "The isomer shift is against Ir metal, from the density at the nucleus by a straight line that is fitted to the measured shifts of 7 sites. So few sites make the known error itself unsure, and five of them are complex ions, which we calculated in salts of our own choice."]}, "run_times": {"this_property": ["r²SCAN single point with electric field gradients (10 atoms, 1,764 k-points): 1.7 min on 16 vCPUs (Intel Xeon).", "r²SCAN single point with electric field gradients on a coarser k-mesh as a check (10 atoms, 847 k-points): 3.2 min on 4 vCPUs (Intel Xeon).", "r²SCAN single point (10 atoms, 400 k-points): 14 s on 16 vCPUs (AMD EPYC).", "Together these used 44 vCPU-minutes."]}}